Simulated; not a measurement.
{"formula": "Zr2AlAs", "space_group": "Amm2", "property": "plasma frequency and Fermi velocity", "method": {"name": "r²SCAN", "program": "The DFT code and BoltzTraP2 26.3.1", "known_error": "In our tests on 28 metals, its plasma frequencies missed the measured ones by 13% in the median and were mostly too high, most of all in the magnets Fe and FeSn, at 1.7 and 2.6 times the measured."}, "notes": ["BoltzTraP2 interpolated the bands from 3080 irreducible k-points. The sums over the Fermi surface are at 300 K, without spin–orbit coupling. The plasma frequency is Drude's, unscreened. All electrons are taken to have one mean free path λ, which isn't calculated. Correlations that make electrons heavier are left out."], "values": {"plasma_frequency_eV": 2.9, "rms_fermi_velocity_1e5_m_per_s": 4.7, "resistivity_times_mean_free_path_1e-16_ohm_m2": 28.8, "lowest_plasma_frequency_eV": 2.87, "highest_plasma_frequency_eV": 2.92, "resistivity_times_mean_free_path_along_best_axis_1e-16_ohm_m2": 27.6, "resistivity_times_mean_free_path_along_worst_axis_1e-16_ohm_m2": 29.7}, "structure": {"cell": {"a": 3.893, "b": 3.798, "c": 10.214}, "sites": [["Zr", "2a", 0, 0, 0], ["Zr", "2b", 0.5, 0, 0.2941], ["Al", "2a", 0, 0, 0.7327], ["As", "2b", 0.5, 0, 0.5692]], "relaxed_in": "r²SCAN", "starting_structure": "a calculated one from the Alexandria database"}, "ground_state": {"method": "r²SCAN", "program": "dft", "energy_above_hull_meV_per_atom": 93, "magnetic_order": "none"}, "notes_on_the_results": {"notes": ["The plasma frequency is 2.92 eV along b, 2.90 along c and 2.87 along a, with a root mean square of 2.90. On their own k-mesh, these sums have 0.27 states per eV and atom at the Fermi level.", "The resistivity times λ is 27.6 × 10⁻¹⁶ Ω m² along b, 29.3 along a and 29.7 along c, with a harmonic mean of 28.8."]}, "run_times": {"this_property": ["r²SCAN single point with band energies, 5 runs (4 atoms, 576 k-points): from 12 s (bands at 168 k-points) to 21 s (bands at 469 k-points) on 4 vCPUs (AMD EPYC), summing to 90 s.", "r²SCAN single point with band energies, 2 runs (4 atoms, 576 k-points): 13 s (bands at 1,089 k-points) and 18 s (bands at 3,080 k-points) on 16 vCPUs.", "BoltzTraP2, band interpolation and Boltzmann transport, 4 runs (4 atoms, 4 bands): from 4 s (168 irreducible k-points) to 60 s (3,080 irreducible k-points) on 4 vCPUs (Intel Xeon), summing to 77 s.", "Together these used 19 vCPU-minutes."]}}